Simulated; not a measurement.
{"formula": "LaNiC", "space_group": "P-1", "property": "electric field gradients and quadrupole couplings", "method": {"name": "r²SCAN", "program": "our DFT code", "known_error": "In our tests on 74 crystals, 83 quadrupole couplings of various elements lay typically 10% from the measured ones, and within 25% four times in five, though small ones can be far off."}, "notes": ["The gradients are for atoms at rest. Vzz is the tensor's principal value of largest size. A coupling is the size of eQVzz/h, for the isotope's tabulated quadrupole moment Q (Stone, IAEA, INDC(NDS)-0833, 2021).", "The gradient at Ni is less sure than the known error says. In our repeats of gradients over 0.3 × 10²¹ V/m² that passed our other checks, our DFT code's and VASP's sizes differed by over a quarter at 17 of 48 sites of Ni and 12 of 44 of Ir, against 4% of all others."], "caution": "Some of these results are doubtful; see the notes after them.", "values": {"sites": {"La": {"Vzz_1e21_V_per_m2": -20.8, "asymmetry": 0.82, "Vzz_axis": "at 86° to its shortest bond (to Ni)", "isotope": "139La", "quadrupole_coupling_size_MHz": 104, "highest_NQR_line_MHz": 20.6}, "Ni": {"Vzz_1e21_V_per_m2": 10.9, "asymmetry": 0.88, "isotope": "61Ni", "quadrupole_coupling_size_MHz": 42.6, "highest_NQR_line_MHz": 23.9}, "C": {"Vzz_1e21_V_per_m2": -3.7, "asymmetry": 0.5}}}, "structure": {"cell": {"a": 4.02, "b": 4.371, "c": 6.335, "alpha": 95.36, "beta": 101.69, "gamma": 101.3}, "sites": [["La", "2i", 0.0515, 0.2713, 0.2555], ["Ni", "2i", 0.4759, 0.2856, 0.8523], ["C", "2i", 0.4944, 0.087, 0.5887]], "relaxed_in": "r²SCAN", "starting_structure": "a calculated one from the Alexandria database"}, "ground_state": {"method": "r²SCAN", "program": "our DFT code", "energy_above_hull_meV_per_atom": 52, "magnetic_order": "none"}, "notes_on_the_results": {"notes": ["At Ni and C, a coarser mesh of k-points may change the gradient by up to a quarter, or by 0.04 × 10²¹ V/m² where it is small.", "Where the asymmetry is near 1, Vzz's sign and axis say little."]}, "run_times": {"this_property": ["Our DFT code, r²SCAN single point with electric field gradients, 2 runs (6 atoms): 31 s (1,920 k-points) and 95 s (3,840 k-points) on 16 vCPUs (Intel Xeon)."]}}